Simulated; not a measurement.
{"formula": "LuCoH3", "space_group": "Cmcm", "property": "magnetic ordering temperature, exchange couplings and magnons", "method": {"name": "r²SCAN linear response, with a classical Monte Carlo", "program": "The DFT code and UppASD 6.0.2"}, "notes": ["The spins are turned slightly, with all the electrons free to relax, and the energy is mapped on E = −Σ J e·e over pairs of unit vectors, so a positive J favours parallel spins.", "The Curie–Weiss temperature is much rougher than an ordering temperature, and can have the wrong sign where couplings compete.", "A coupling's neighbours are the number of such pairs that an atom of its first site has, on average.", "With the same couplings, quantum spins S would have mean-field and Curie–Weiss temperatures (S + 1)/S times as large as these classical ones.", "The remaining notes are on the crystal's structure and ground state.", "r²SCAN can choose the wrong magnetic order, or give one to a crystal that really has none.", "r²SCAN puts the magnetic metals Cr, Fe and Co too low in energy beside many of their compounds, so this crystal's energy above the hull may be too high."], "caution": "Some of these results are doubtful; see the notes after them.", "structure": {"cell": {"a": 3.604, "b": 10.802, "c": 4.428}, "sites": [["Lu", "4c", 0, 0.1301, 0.25], ["Co", "4c", 0, 0.4186, 0.25], ["H", "4c", 0, 0.9222, 0.25], ["H", "8f", 0, 0.3149, 0.0012]], "relaxed_in": "r²SCAN", "starting_structure": "a calculated one, made by putting other elements into a structure from the Materials Project or the Crystallography Open Database and relaxing it with the learned potential PET-OMat"}, "values": {"neel_temperature_K": 337, "mean_field_temperature_K": 706, "curie_weiss_temperature_K": -726, "model_keeps_the_order": true, "magnon_bandwidth_meV": 431, "fastest_magnon_speed_km_per_s": 210, "slowest_magnon_speed_km_per_s": 9.1, "mean_spins_with_what_they_induce_μB": {"Co": 0.9}, "chief_couplings": [{"pair": "Co–Co", "distance_Å": 2.83, "neighbours": 2, "spins": "opposed", "J_meV": -37.2}, {"pair": "Co–Co", "distance_Å": 3.6, "neighbours": 2, "spins": "opposed", "J_meV": -44.8}, {"pair": "Co–Co", "distance_Å": 4.63, "neighbours": 4, "spins": "half opposed", "J_meV": -1.8}, {"pair": "Co–Co", "distance_Å": 5.69, "neighbours": 2, "spins": "parallel", "J_meV": -2.2}, {"pair": "Co–Co", "distance_Å": 5.69, "neighbours": 2, "spins": "opposed", "J_meV": -1.2}, {"pair": "Co–Co", "distance_Å": 5.71, "neighbours": 4, "spins": "opposed", "J_meV": -1.6}, {"pair": "Co–Co", "distance_Å": 7.21, "neighbours": 2, "spins": "parallel", "J_meV": 5.3}, {"pair": "Co–Co", "distance_Å": 7.21, "neighbours": 8, "spins": "half opposed", "J_meV": -0.3}]}, "ground_state": {"method": "r²SCAN", "program": "dft", "energy_above_hull_meV_per_atom": 15, "magnetic_order": "antiferromagnetic"}, "notes_on_the_results": {"notes": ["In this calculation it is an insulator, with a gap of 0.34 eV. That is judged on a k-mesh, between whose points so narrow a gap may close.", "All of one atom's couplings add up to: Co +182 meV. In such a sum each counts as positive where it favours this order. The model fades them out between 7 and 14 Å, and each sum is of the faded ones, though the chief couplings are given whole. In the model, parallel spins lie 185 meV per spin above this order, with the structure held.", "In the model this order is stable against every small turn, so no spiral, canting or other order lies lower.", "In one direction its order has next to no stiffness, since its layers or chains are hardly coupled or since couplings cancel, and a lone layer or chain of such spins never quite orders. So the Monte Carlo's figure is only an estimate: the temperature at which the order spreads across the finite sample that was simulated, or across one of its layers. Whether and where the real crystal orders would depend on its anisotropy and on quantum fluctuations, which are left out.", "The magnons are from linear spin-wave theory without anisotropy. The highest magnons lie above this calculation's gap of about 0.34 eV, though the theory assumes that they lie far below the electrons' own excitations. So their bandwidth may be far too high.", "The response is on a k-mesh of 160 points, with a smearing of 0.05 eV.", "The remaining notes are on the crystal's structure and ground state.", "Calculated moments can open a gap as narrow as this crystal's in one that is really a metal, as r²SCAN's do in TaSe₂, though a real gap may also be wider."]}, "run_times": {"this_property": ["r²SCAN single point (20 atoms, 90 k-points, spin-polarised, light settings): 7 s on 16 vCPUs (Intel Xeon).", "r²SCAN single point with exchange couplings (20 atoms, 160 k-points, spin-polarised): 91 s on 16 vCPUs (Intel Xeon).", "UppASD, classical Heisenberg Monte Carlo temperature scan with the model's ground state and spin waves (4 spins and 532 couplings per cell, supercells of some thousands of spins): 5.4 min on 2 vCPUs (AMD EPYC).", "Together these used 37 vCPU-minutes."]}}